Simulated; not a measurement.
{"material": "amorphous As₂₂Se₇₈", "family": "infrared chalcogenide glasses", "design": {"base": "Se", "second": "As", "second_percent": 22, "third": null, "third_percent": 0, "fourth": null, "fourth_percent": 0}, "nominal_atomic_percent": {"As": 22.0, "Se": 78.0}, "method": "One cell of this glass, which learned potentials quenched from the melt and DFT then relaxed. One cell's values scatter about the glass's. The melts were cooled under a load, which was chosen to bring six trial glasses near their measured densities. So fast a quench leaves more disorder than a real glass has, and the composition may really crystallise or unmix. VASP then calculated the cells in r²SCAN+rVV10 at one k-point, without spin. A cell counts as relaxed if no force is over 0.15 eV/Å. A learned potential proposes how the ions follow a strain or a field, and directions in which it slides are pinned. That can leave one cell's modulus a fifth too high. The moduli are Voigt's averages, an upper bound. Neighbours are counted within 0.4 Å of the sum of their covalent radii but not across four-membered rings, and their means are over the atoms. The mean bond length averages each kind of bond's median. The formation energy is from the elements' crystals and molecules, whose runs had their own cutoff and k-meshes, with no correction. The electrons' responses are plain r²SCAN's. The spectrum is of independent electrons on a finer mesh, with the empty bands raised by HSE06's shift. Tauc's line is fitted where α is 100,000 to 400,000 per cm. The index is at 1550 nm, from that spectrum alone. The index leaves out the defects' absorption, below the Tauc gap or under 0.25 eV in r²SCAN. A nearly gapless cell's index can be a fifth from the others'.", "check_against_measurements": {"summary": "Against measurements on chalcogenide films and glasses, this method's mean error, and its root-mean-square error in a change, were: density 3% low and 4% (32 cases, and 1 with no value); Young's modulus 14% low and 20% (32 cases); index 7% high and 11% (18 cases); dielectric constant κ 4% high and 24% (8 cases, and 2 with no value); Tauc gap 22% low and 29% (27 cases). Over amorphous materials of all sorts, they were 1% high and 2% for 50 bond lengths, and 1% high and 13% for 53 coordination numbers. Between like materials the Tauc gap did no better than predicting no change. There were too few cases to judge dielectric constant κ. No formation energy or thermal conductivity was compared.", "properties": {"density": {"bar": "met", "least_change_taken_as_resolved": "10%"}, "Young's modulus": {"bar": "missed, with an error in a change of 20%, against a bar of 13% and 44% for predicting no change", "least_change_taken_as_resolved": "22%"}, "refractive index": {"bar": "missed, with an error in a change of 11%, against a bar of 3.5% and 22% for predicting no change", "least_change_taken_as_resolved": "13%"}, "mean bond length": {"bar": "missed, with an error in a change of 2.7% among films, against a bar of 2% and 22% for predicting no change", "least_change_taken_as_resolved": "4%"}, "mean coordination number": {"bar": "missed, with an error in a change of 13% (15% among films), against a bar of 10% and 69% for predicting no change", "least_change_taken_as_resolved": "17%"}}, "failed": {"Tauc gap, between like materials": "an error in a change of 29%, against a bar of 9% and 24% for predicting no change"}}, "atoms_in_the_cell": {"As": 22, "Se": 78}, "density_g_per_cm3": 4.256, "youngs_modulus_gpa": 12.137, "mean_coordination": 2.22, "mean_bond_length_angstrom": 2.397, "formation_energy_ev_per_atom": 0.024, "bulk_modulus_gpa": 9.306, "shear_modulus_gpa": 4.731, "failures": [], "structure_from_the_learned_potential": {"cubic_cell_side_angstrom": 14.435, "positions_angstrom": {"As": [[6.015, 10.738, 5.512], [6.584, 5.084, 1.724], [11.863, 6.821, 2.818], [2.352, 10.201, 13.213], [13.96, 9.469, 8.888], [5.328, 4.252, 5.458], [10.933, 12.485, 14.372], [0.044, 1.323, 4.938], [9.476, 10.549, 11.192], [5.467, 2.279, 0.052], [0.599, 6.433, 5.814], [2.48, 0.581, 12.875], [6.641, 10.436, 8.964], [4.667, 13.623, 1.458], [12.439, 3.694, 6.684], [3.167, 1.89, 3.832], [10.304, 14.315, 10.898], [8.706, 3.467, 6.444], [11.7, 13.727, 5.804], [3.294, 9.927, 2.203], [8.988, 7.15, 9.474], [0.234, 1.346, 10.382]], "Se": [[11.282, 11.429, 6.343], [9.973, 9.34, 9.159], [9.554, 11.059, 4.801], [0.989, 1.726, 2.765], [6.26, 7.461, 1.719], [2.283, 11.802, 3.391], [0.821, 12.126, 7.251], [2.931, 5.19, 12.541], [9.605, 7.366, 12.766], [2.42, 2.237, 9.823], [7.85, 4.861, 14.101], [6.565, 5.636, 12.301], [12.073, 9.208, 2.849], [9.806, 2.173, 8.147], [14.362, 12.306, 13.158], [6.571, 1.617, 9.891], [10.657, 3.666, 5.067], [13.07, 7.835, 6.021], [9.61, 0.913, 1.596], [10.873, 9.343, 12.761], [13.761, 13.443, 4.611], [6.167, 11.916, 0.711], [5.376, 7.654, 3.868], [2.221, 1.008, 5.888], [13.472, 3.395, 10.408], [4.355, 8.859, 13.589], [6.157, 0.962, 1.983], [1.621, 8.571, 8.01], [11.274, 12.07, 10.743], [4.871, 0.418, 13.074], [10.534, 6.112, 11.009], [9.494, 7.196, 2.954], [8.573, 5.008, 3.093], [3.448, 0.144, 9.431], [13.975, 8.519, 11.094], [13.021, 11.292, 0.359], [3.188, 2.791, 0.733], [6.043, 10.035, 12.499], [12.132, 0.465, 12.383], [8.426, 13.975, 12.38], [12.094, 2.766, 12.36], [8.552, 2.852, 10.015], [14.332, 0.724, 8.059], [6.165, 8.697, 10.536], [1.392, 9.348, 0.846], [10.537, 2.793, 0.525], [7.812, 12.251, 5.916], [6.447, 8.949, 7.093], [11.367, 13.832, 1.859], [4.358, 11.199, 8.857], [12.28, 6.337, 0.459], [12.08, 5.814, 7.903], [1.772, 10.099, 6.238], [3.04, 7.974, 3.625], [2.068, 5.772, 9.44], [4.731, 12.361, 6.86], [13.952, 4.448, 4.901], [8.039, 12.004, 2.229], [0.667, 11.489, 9.485], [4.852, 4.087, 11.765], [7.84, 1.736, 4.973], [13.736, 4.562, 0.945], [3.19, 4.283, 4.392], [12.331, 13.901, 8.157], [3.254, 5.119, 0.422], [1.624, 13.408, 0.068], [2.749, 13.233, 11.271], [1.791, 8.362, 11.745], [9.409, 10.751, 0.801], [4.266, 13.007, 3.786], [0.865, 4.846, 7.643], [4.122, 6.373, 8.43], [7.244, 13.822, 10.351], [12.258, 3.226, 2.14], [5.085, 4.319, 7.911], [9.862, 6.407, 7.343], [13.986, 9.337, 4.348], [5.664, 1.878, 5.869]]}}, "structure_relaxed_by_dft": {"cubic_cell_side_angstrom": 14.496, "positions_angstrom": {"As": [[6.135, 10.54, 5.768], [6.894, 5.192, 1.331], [12.197, 6.998, 2.609], [2.206, 10.275, 13.13], [14.035, 9.574, 8.81], [5.24, 4.189, 5.574], [11.001, 12.759, 0.054], [14.377, 1.182, 5.069], [9.668, 10.302, 11.624], [5.148, 2.581, 0.173], [0.525, 6.442, 5.713], [2.406, 0.665, 12.917], [6.759, 10.488, 9.265], [4.761, 13.975, 1.721], [12.439, 3.777, 6.745], [2.966, 1.858, 3.892], [10.191, 13.986, 10.777], [8.743, 3.316, 6.75], [11.726, 13.567, 6.067], [3.472, 10.427, 1.907], [9.054, 7.135, 9.603], [0.114, 1.276, 10.417]], "Se": [[11.294, 11.224, 6.319], [10.245, 9.248, 9.526], [9.606, 11.023, 4.706], [0.79, 1.625, 2.878], [6.759, 7.512, 0.756], [2.583, 12.025, 3.562], [1.377, 12.17, 7.472], [2.655, 5.153, 12.542], [9.608, 7.06, 13.005], [2.251, 2.274, 9.809], [7.824, 4.473, 13.638], [6.366, 5.501, 12.083], [12.268, 9.384, 2.786], [9.977, 1.945, 8.303], [14.414, 12.499, 13.148], [6.599, 1.595, 9.945], [10.569, 3.779, 5.241], [13.136, 7.941, 6.003], [9.495, 0.932, 1.651], [10.987, 8.991, 13.178], [13.745, 13.379, 4.757], [6.381, 12.646, 0.547], [6.242, 8.419, 2.867], [2.127, 0.941, 5.971], [13.425, 3.346, 10.292], [4.156, 8.886, 13.649], [6.058, 1.475, 2.137], [1.646, 8.525, 8.055], [11.433, 11.896, 11.224], [4.772, 0.596, 13.311], [10.499, 5.943, 11.121], [9.777, 7.321, 2.783], [8.72, 5.23, 2.912], [3.461, 0.279, 9.446], [13.767, 8.648, 11.022], [13.08, 11.492, 0.328], [2.81, 2.909, 0.778], [5.98, 10.061, 12.794], [11.993, 0.429, 12.155], [8.364, 13.883, 12.367], [11.992, 2.758, 12.174], [8.697, 2.543, 10.207], [14.315, 0.397, 8.182], [6.417, 8.73, 10.868], [1.389, 9.751, 0.91], [10.292, 2.723, 0.343], [7.902, 12.127, 5.956], [6.641, 8.895, 7.437], [11.376, 14.072, 2.003], [4.455, 11.151, 9.037], [12.972, 6.761, 0.328], [12.167, 5.928, 7.956], [1.989, 10.052, 6.332], [3.913, 8.365, 3.128], [1.882, 5.745, 9.41], [4.981, 12.304, 7.085], [13.835, 4.495, 4.842], [8.036, 12.219, 2.235], [0.83, 11.438, 9.601], [4.57, 4.001, 11.784], [7.827, 1.756, 5.134], [13.655, 4.51, 0.744], [3.15, 4.274, 4.422], [12.52, 13.367, 8.366], [2.935, 5.215, 0.374], [1.657, 13.442, 0.013], [2.808, 13.42, 11.29], [1.433, 8.331, 11.91], [9.458, 10.959, 0.876], [4.704, 12.996, 3.954], [0.833, 4.811, 7.527], [4.046, 6.288, 8.579], [6.904, 13.774, 10.563], [11.869, 3.669, 1.921], [4.918, 4.196, 8.014], [9.94, 6.51, 7.437], [14.118, 9.435, 4.384], [5.624, 1.825, 5.973]]}}, "run_times": ["melt and quench on a learned NEP in LAMMPS, and an anneal on PET-MAD-S 1.6, 6 runs (100 atoms): 903 to 1,246 s each on 4 vCPUs (AMD EPYC).", "r²SCAN+rVV10 relaxation in VASP, 6 runs (100 atoms): 630 to 1,964 s each on 16 vCPUs (AMD EPYC, Intel Xeon).", "r²SCAN response to a field in VASP, 4 runs (100 atoms): 1,509 to 1,774 s each on 16 vCPUs (AMD EPYC).", "r²SCAN+rVV10 force constants in VASP, 4 runs (100 atoms): 351 to 627 s each on 16 vCPUs (AMD EPYC, Intel Xeon).", "r²SCAN+rVV10 elastic constants in VASP, 6 runs (100 atoms): 636 to 1,133 s each on 16 vCPUs (AMD EPYC).", "HSE06 levels in VASP, 4 runs (100 atoms): 142 to 315 s each on 16 vCPUs (AMD EPYC, Intel Xeon).", "r²SCAN optical spectrum in VASP, 4 runs (100 atoms): 361 to 543 s each on 16 vCPUs (AMD EPYC, Intel Xeon)."]}